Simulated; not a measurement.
{"step": "Hf(CH3)* → Hf* + CH3*", "face": "HfN(100)", "about": "Part of a network of reactions for the thermal atomic layer deposition of HfN on itself. The slab was cut from the crystal at rev-vdW-DF2's lattice (a = 4.529 Å), and is 6.9 Å thick, with its lowest 50% of atoms held and Hf and N outermost. In rev-vdW-DF2 it had the lowest surface energy of 6 endings with the film's own formula, of 6 low-index faces that aren't polar, each in its smallest cell. In rev-vdW-DF2's tests of this slab with Cl, CO and an adatom, a finer k-mesh than the energies' moved an energy of adsorption by up to 0.02 eV (1.1%), a wider cell (where the site was the same) by 0.01 eV (0.6%), and more held layers by 0.07 eV (3.0%), where the percentages are of those energies' mean size. Its low work function can bring the program's warning of density in the vacuum, but 7.5 Å more vacuum moved the energies of NH₃, NH₂ and Br by at most 0.001 eV (0.1% of their binding). Vibrations are taken on a rigid slab, so by the reduced mass the stretch of a bond to one of its N, other than H's, can be a quarter or more too low.", "method": "Plane-wave PAW DFT in our DFT code. rev-vdW-DF2 made the structures and vibrations, from starts that learned potentials proposed, and r²SCAN+rVV10, optB88-vdW and RPBE are single points on those structures. optB88-vdW is close kin to rev-vdW-DF2, so their agreement shows little, and RPBE has no dispersion, so it binds large fragments too weakly. A star marks what is adsorbed. Each fragment is alone in its cell on a clean face, where a film that grows is crowded and rough. Energies are electronic, with no zero-point energy unless they say so. The slab is Hf40N40, with its lowest 40 atoms held, in a cell of 1.03 nm² by 25 Å, with a dipole correction. Its k-mesh is 2×2 shifted for structures and 3×3 for energies, which are extrapolated from a Gaussian smearing of 0.2 eV. Each energy had a search for lower electronic states. rev-vdW-DF2's also tested for a magnet, and the other methods have spin only where it found one. Wavenumbers are with the slab held still, so by the reduced mass the stretch of a bond to one of its atoms is too low, by up to about half where that atom is much the lighter. Reactants and products are each at their lowest found, and apart, from runs that aren't among those timed here. Atoms count as bonded within 1.22 times the sum of their covalent radii plus 0.1 Å, and hollows of different stacking aren't told apart.", "search": "The learned potential PET-MAD began 18 scans and 40 guesses with the bonds half made, and refined the lowest, which it also tried at 24 other places. Another learned potential climbed from 32 copies of the lowest tops. DFT tried 2 of the lowest paths, and a lower one may exist. Moves between sites and conformers are taken to be faster than the step. One calculator jumped between all these structures, which is the likely cause of any warning on its trajectory's energy.", "known_errors": ["Against 15 barriers of small molecules on Ru, Rh, Ir and NiAl, derived from measurements (three are those of functionals that match molecular beams, one of them RPBE), the mean absolute error was 0.41 eV (46% of the mean size) in rev-vdW-DF2, 0.50 (55%) in r²SCAN+rVV10, 0.35 (39%) in optB88-vdW and 0.16 (18%) in RPBE. On average rev-vdW-DF2 put the 7 from the gas 0.56 eV (77%) too low, the 5 splittings on the surface 0.29 eV (31%) too low and the 3 recombinations 0.28 eV (22%) too high. In rev-vdW-DF2, 29 differences between them of over 0.2 eV (0.87 on average) were 58% off, and 86% had the right sign. So rev-vdW-DF2 missed our pass mark (0.2 eV and 25%, with differences under 50% off and 85% right in sign). RPBE met it. Trends between faces are barely tested. No measured case had a halogen, a precursor or a large ligand, or was on Mo or a silicide.", "In all 26 whole reactions that were checked against tabulated enthalpies (of metal halides, carbonyls and RuO₄), all four methods put the way from the gaseous precursor to the film too far uphill, by a mean 1.6 to 1.9 eV a molecule (47% to 57% of the mean size). Their spread doesn't show this error, and how it's shared among the steps is unknown.", "A random 162 steps were searched again on PET-MAD alone, about three times as hard and from another seed. In rev-vdW-DF2 its top was over 0.1 eV lower (about 14% of a typical barrier) in 24, and that much higher in 11. Only 10 of the lower ones were converged saddles that lead to the products, and those were at most 0.5 eV lower.", "As a test of the program alone, VASP made r²SCAN+rVV10 single points on the same structures for 1099 steps of smaller fragments without spin. Its barriers differed from our DFT code's by a mean 0.004 eV (0.6% of their mean size), and by at most 0.03."], "outcome": "The top is a saddle that was converged on DFT's forces, with a negative curvature along its mode. DFT relaxations from its two sides gave the structures before and after it. Those could stop at 0.05 eV/Å, so either may be a shelf and no true minimum.", "top_above_the_reactants_eV": {"rev-vdW-DF2": 1.11, "r²SCAN+rVV10": 1.1, "optB88-vdW": 1.04, "RPBE": 1.1, "range": "0.07 eV, 6% of their mean size (0.07 eV without RPBE)"}, "reaction_energy_eV": {"rev-vdW-DF2": 0.68, "r²SCAN+rVV10": 0.61, "optB88-vdW": 0.58, "RPBE": 0.47, "range": "0.21 eV, 36% of their mean size (0.10 eV without RPBE)", "signs": "agree"}, "rates": {"about": "By transition-state theory, at kT/h over the highest in free energy of the top and the two sides, with no tunnelling, diffusion or count of equivalent paths. Where two fragments meet, a constant is per site, and is to be multiplied by both coverages. The adsorbate's atoms vibrate harmonically on a rigid slab, with imaginary modes and those under 50 cm⁻¹ raised to that, which understates the entropy of what is loosely bound.", "°C": [200, 300, 400], "forward": {"rev-vdW-DF2_zero_point_change_to_the_top_eV": -0.01, "rev-vdW-DF2_prefactor_over_the_top_at_300_°C_per_s": "6.2e+12", "log10_rate_constant_per_s": {"rev-vdW-DF2": [1.0, 3.1, 4.5], "r²SCAN+rVV10": [1.1, 3.2, 4.6], "optB88-vdW": [1.8, 3.7, 5.1], "RPBE": [1.1, 3.2, 4.6], "range": [0.8, 0.6, 0.6], "range_without_RPBE": [0.8, 0.6, 0.6]}}, "backward": {"rev-vdW-DF2_zero_point_change_to_the_top_eV": -0.01, "rev-vdW-DF2_prefactor_over_the_top_at_300_°C_per_s": "6.4e+11", "log10_rate_constant_per_s": {"rev-vdW-DF2": [7.4, 8.2, 8.7], "r²SCAN+rVV10": [6.7, 7.6, 8.2], "optB88-vdW": [7.0, 7.9, 8.4], "RPBE": [5.3, 6.4, 7.2], "range": [2.1, 1.8, 1.5], "range_without_RPBE": [0.7, 0.6, 0.5]}}}, "in_rev-vdW-DF2": {"apart": {"Hf(CH3)*": "Hf to 4 Hf and 1 N; C to 1 Hf", "Hf*": "Hf to 4 Hf and 1 N", "CH3*": "C to 1 Hf"}, "along_the_path": {"before": {"eV_against_the_top_on_the_structures_mesh": -1.07, "parting_Hf1–C2_Å": 2.22, "bonded": "Hf to 4 Hf and 1 N; C to 1 Hf"}, "top": {"eV_against_the_top_on_the_structures_mesh": 0.0, "parting_Hf1–C2_Å": 3.83, "bonded": "Hf to 4 Hf and 1 N; C to 2 Hf"}, "after": {"eV_against_the_top_on_the_structures_mesh": -0.44, "parting_Hf1–C2_Å": 4.95, "bonded": "Hf to 4 Hf and 1 N; C to 1 Hf"}}, "at_the_top": {"bonds_to_the_slab_Å": {"Hf1–N(s)": [2.07], "Hf1–Hf(s)": [3.04, 3.08, 3.08, 3.1], "C2–Hf(s)": [2.5, 2.58]}, "own_bonds_Å": {"C2–H3": 1.11, "C2–H4": 1.1, "C2–H5": 1.13}, "bader_charge_e": -0.39, "bader_charges_e": {"Hf1": 0.25, "C2": -0.5, "H3": -0.03, "H4": -0.04, "H5": -0.07}, "work_function_eV": {"clean": 2.87, "with_it": 2.91}, "d_band_centre_of_the_bonded_atoms_when_clean_eV": 1.44, "moment_of_the_cell_μB": 1.2, "largest_move_of_a_slab_atom_Å": 0.26, "wavenumbers_cm-1": "155i 68 71 145 165 218 335 369 578 1137 1344 1385 2721 2893 2973", "structure_Å": "Hf1 0.00 0.00 2.01; C2 -0.57 -3.79 2.09; H3 -1.48 -3.34 2.54; H4 0.30 -3.51 2.70; H5 -0.77 -4.88 2.29; Hf(s) 0.98 2.01 -0.04; Hf(s) 2.01 -1.10 -0.05; Hf(s) -2.11 0.93 -0.04; Hf(s) -1.03 -2.21 0.09; N(s) -0.06 -0.08 -0.06; Hf(s) -0.08 -5.06 -0.01"}}, "run_times": ["a search for a fragment's poses with the learned potential PET-MAD (85 atoms): 114 s on 16 vCPUs (AMD EPYC).", "a search for a step's saddles with the learned potential PET-MAD (85 atoms): 822 s on 16 vCPUs (AMD EPYC).", "rev-vdW-DF2 search for a saddle and its ends in our DFT code, with the learned potential PET-MAD choosing the steps (85 atoms): 2,184 s on 16 vCPUs (AMD EPYC).", "rev-vdW-DF2 relaxation of a slab in our DFT code (80 atoms): 41 s on 16 vCPUs (AMD EPYC).", "rev-vdW-DF2 single point on a slab in our DFT code, with a search for lower electronic states, 3 runs (80 to 85 atoms): 50 to 980 s each on 16 vCPUs (AMD EPYC, Intel Xeon).", "r²SCAN+rVV10 single point on a slab in our DFT code, with a search for lower electronic states, 2 runs (80 to 85 atoms): 185 to 1,904 s each on 16 vCPUs (AMD EPYC, Intel Xeon).", "optB88-vdW single point on a slab in our DFT code, with a search for lower electronic states, 2 runs (80 to 85 atoms): 68 to 499 s each on 16 vCPUs (AMD EPYC).", "RPBE single point on a slab in our DFT code, with a search for lower electronic states, 2 runs (80 to 85 atoms): 60 to 1,154 s each on 16 vCPUs (AMD EPYC, Intel Xeon).", "searches for saddles and their ends with a learned potential, and not DFT (85 atoms): 18 s on one shared H100.", "rev-vdW-DF2 force constants of an adsorbate by finite differences in our DFT code (85 atoms): 1,486 s on 16 vCPUs (AMD EPYC)."]}